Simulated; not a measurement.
{"material": "amorphous SiO₂/largely crystalline HfO₂ with an oxide layer of 75% Al and 25% Ge", "family": "dipole layers between amorphous silica and largely crystalline hafnia", "design": {"dopant": "Ge", "codopant": "Al", "share": 75}, "added_cations_1e14_per_cm2": {"Al": 5.44, "Ge": 1.81}, "method": "Learned potentials made this structure. NEP89 quenched the two films, and PET-MAD relaxed them, and then, with every mass set to 25 u, melted the middle of the stack at 5000 K, held it at 3200 K for 4.5 ps, cooled it to 1400 K in 9 ps and then to 100 K, and relaxed it. r²SCAN at 500 eV (PAW, Γ point, dipole correction) then relaxed it for up to 12 steps, towards 0.12 eV/Å. Atoms tagged 0 stayed where the potentials put them, and those tagged 2 moved as one body. The undoped stacks' and crystalline oxides' values were calculated beforehand in the DFT code, with the same PAW files. A threshold shift is the vacuum step of a blank, which is the same stack with a layer of HfO₂, less this stack's.", "check_against_measurements": "This method missed its check: for six elements, differences between mean shifts were 0.32 V off, where 0.25 was allowed and predicting no change gives 0.44. That supports a large change's direction, and not its size. The other quantities are unchecked. Measured with Al alone, in other stacks: +40 mV for each 10¹⁴/cm² (Suarez-Segovia et al., IEEE Electron Device Letters), and +0.12 V for 0.56 nm of its oxide (Zheng et al., IEEE Transactions on Electron Devices, 2022). No measured shift was compared for Ge.", "limits": "There is no silicon channel, gate metal or fixed charge, and the layer was put at the interface by hand. The potentials have no explicit long-range electrostatics. PET-MAD's energies favour large dipoles more than r²SCAN's do, so it probably exaggerates differences between layers. The slab's free faces can set its gap. The melt's height is fixed by an assumed volume for each oxide, which the added thickness mostly repeats.", "note": "This is one small glass. Its step scatters from glass to glass by 0.6 to 1.2 V, depending on the layer, so only the mean of many is a prediction. A state's shares are as the DFT code divides it among the atoms, and another division would give other shares.", "zero_of_the_shifts": "The blank only adds HfO₂ to HfO₂, which should shift nothing, yet its vacuum step lies 0.26 ± 0.05 V from that of the stack with no layer, for an unknown cause. So the zero of these shifts is unsure by about that much, and those from the blank were mostly more negative than the measured ones.", "threshold_shift_of_all_cells_V": {"mean": 0.224, "standard_error": 0.083, "cells": 125, "mean_from_the_stack_with_no_layer": 0.476}, "r2SCAN": {"vacuum_step_hafnia_less_silica_eV": -1.372, "slab_gap_eV": 4.071, "highest_filled_state_shares": {"Si": 0.0, "O": 0.94, "Hf": 0.01, "Al": 0.04, "Ge": 0.01}, "lowest_empty_state_shares": {"Si": 0.01, "O": 0.47, "Hf": 0.42, "Al": 0.01, "Ge": 0.08}, "threshold_shift_V": -0.02, "largest_force_left_eV_per_angstrom": 0.098, "dopants": {"Al": {"effective_coordination_number": 4.0, "oxygen_bond_angstrom": 1.774, "share_of_its_oxygens_on_Si": 0.32, "share_of_its_oxygens_on_Hf": 0.53}, "Ge": {"effective_coordination_number": 4.31, "oxygen_bond_angstrom": 1.791, "share_of_its_oxygens_on_Si": 0.44, "share_of_its_oxygens_on_Hf": 0.33}}, "Si_O_Si_bridges": 43, "oxygens_on_one_Si": 10, "O_O_bonds": 0}, "structure_from_the_learned_potentials": {"cell_angstrom": [10.5, 10.5, 28.0], "elements": "Si O O O O O O O O O Si Si O Si O O O O O Si O O Si Si Si O O Si O O O O O Si Si Si Si O O O Si O Si O O Si O Si O O O O O O O Si Si O O Si O Si Si O O Si O O O O O Si Hf Hf O Hf Hf O O O Hf O Hf O O O O O O O O O O O Hf Hf O O O O O O O O O O O Hf O O O Hf O Hf Hf O Hf O O Hf O Hf Hf O O Hf O O Hf O O Hf Hf O Hf O O O Hf O Hf O O Hf O Al Al O O Ge Ge O O O Al O Al O Al O O O Al O O", "tags": "010010000000111110100001100110100011110101010110101010110010011000011110111212122212222222211122112221121221121212111212122211122111212111121221111111111111111111111", "positions_angstrom": [[1.001, 0.464, 6.0], [0.555, 9.386, 9.966], [0.733, 9.462, 5.373], [10.414, 1.648, 5.659], [2.684, 8.71, 11.338], [9.079, 9.995, 8.337], [3.467, 5.588, 7.212], [7.79, 6.24, 5.012], [2.524, 7.428, 5.387], [0.857, 7.606, 7.325], [3.625, 1.691, 6.464], [9.263, 5.832, 5.595], [10.143, 3.885, 10.465], [4.034, 9.606, 11.32], [4.698, 2.585, 13.897], [6.4, 3.286, 11.944], [6.712, 6.67, 11.718], [1.061, 4.887, 7.562], [1.728, 0.158, 17.637], [0.24, 6.236, 7.955], [2.949, 3.075, 6.95], [9.174, 3.035, 7.692], [0.988, 7.881, 5.723], [8.009, 6.793, 12.661], [2.58, 4.165, 11.017], [4.939, 6.402, 5.064], [7.831, 2.153, 5.634], [0.225, 2.485, 10.972], [10.368, 6.311, 9.52], [4.55, 7.909, 7.144], [5.228, 1.847, 10.002], [6.599, 3.22, 7.692], [0.977, 0.293, 7.606], [2.572, 4.368, 7.825], [6.583, 2.02, 10.936], [0.029, 0.029, 8.911], [9.366, 5.277, 10.306], [7.385, 8.888, 10.15], [10.41, 6.859, 5.002], [5.273, 8.667, 11.746], [3.802, 6.824, 6.179], [7.791, 2.338, 9.901], [9.294, 2.764, 6.068], [8.077, 4.853, 9.388], [5.089, 1.95, 5.796], [6.238, 7.852, 10.735], [2.823, 4.302, 9.413], [7.906, 3.385, 8.669], [1.81, 2.746, 11.209], [3.947, 0.714, 7.697], [4.466, 7.88, 15.707], [9.305, 6.053, 7.219], [0.002, 1.362, 9.822], [6.349, 5.993, 7.174], [0.378, 7.813, 12.229], [5.138, 3.777, 12.826], [7.565, 9.588, 8.668], [6.233, 4.165, 5.237], [0.704, 10.131, 12.613], [6.339, 5.727, 5.567], [6.504, 0.295, 8.442], [4.984, 0.625, 8.943], [1.143, 9.05, 11.423], [2.498, 0.951, 5.552], [7.126, 8.416, 7.649], [6.422, 2.822, 6.105], [9.533, 4.225, 5.342], [9.076, 5.961, 11.738], [5.561, 7.168, 9.445], [3.983, 4.127, 11.774], [4.311, 9.923, 9.766], [5.906, 7.376, 7.879], [1.825, 1.746, 19.148], [9.152, 4.293, 18.178], [8.029, 6.34, 14.179], [8.863, 6.966, 22.569], [9.49, 6.323, 15.587], [1.859, 8.22, 20.985], [3.684, 9.428, 19.374], [1.863, 0.245, 21.179], [3.612, 9.632, 21.468], [5.362, 8.22, 20.987], [4.484, 4.354, 15.627], [0.115, 5.816, 22.992], [3.612, 3.009, 22.94], [8.862, 5.493, 21.183], [0.112, 8.256, 22.941], [5.36, 2.969, 20.983], [7.108, 3.008, 22.939], [7.112, 8.258, 22.944], [3.613, 0.569, 22.993], [8.931, 2.515, 17.604], [3.428, 4.108, 19.267], [8.995, 10.162, 17.625], [3.612, 4.381, 21.468], [0.112, 9.631, 21.471], [0.095, 5.096, 16.901], [3.705, 0.22, 15.16], [0.113, 3.008, 22.938], [7.111, 0.569, 22.998], [1.863, 2.971, 20.983], [7.274, 9.869, 19.43], [0.3, 4.4, 19.347], [3.613, 5.818, 22.996], [4.166, 2.687, 16.648], [8.861, 8.22, 20.987], [5.364, 0.244, 21.179], [2.287, 1.407, 16.013], [2.482, 7.168, 13.915], [5.361, 5.495, 21.18], [2.418, 6.562, 18.742], [7.112, 9.631, 21.473], [10.497, 1.265, 19.548], [1.864, 6.965, 22.567], [5.091, 3.154, 18.622], [1.683, 2.791, 17.47], [8.607, 1.123, 18.94], [8.861, 0.244, 21.184], [9.519, 7.633, 17.222], [5.363, 1.716, 22.567], [8.061, 5.389, 16.839], [8.862, 1.716, 22.568], [5.362, 6.966, 22.569], [7.11, 5.819, 22.993], [6.548, 1.721, 18.792], [5.365, 10.499, 18.819], [7.052, 7.272, 18.635], [0.113, 0.568, 22.994], [1.863, 1.718, 22.566], [8.253, 8.492, 12.755], [0.171, 8.942, 19.232], [2.074, 8.431, 18.801], [7.111, 4.382, 21.468], [3.917, 1.479, 19.01], [0.113, 4.381, 21.468], [3.883, 0.364, 12.27], [7.163, 4.45, 19.184], [1.539, 2.201, 14.311], [8.612, 8.401, 18.819], [1.865, 5.496, 21.177], [1.844, 4.882, 17.977], [3.608, 8.259, 22.938], [8.861, 2.97, 20.985], [0.122, 9.362, 16.632], [0.197, 5.597, 14.142], [7.433, 10.188, 13.104], [4.609, 0.834, 13.746], [5.68, 10.037, 17.035], [9.049, 0.118, 13.772], [0.218, 1.148, 13.689], [1.261, 6.356, 13.037], [5.335, 4.945, 13.919], [6.908, 0.725, 11.821], [5.998, 10.206, 14.173], [5.016, 9.48, 15.566], [1.796, 8.16, 16.72], [6.749, 5.741, 17.976], [5.406, 4.86, 17.295], [9.877, 9.014, 13.397], [10.027, 2.106, 12.377], [10.123, 8.26, 14.933], [0.571, 0.291, 15.304], [2.893, 7.222, 15.605], [2.891, 5.436, 16.133], [1.747, 5.423, 11.641]]}, "structure_after_r2SCAN": {"cell_angstrom": [10.5, 10.5, 28.0], "elements": "Si O O O O O O O O O Si Si O Si O O O O O Si O O Si Si Si O O Si O O O O O Si Si Si Si O O O Si O Si O O Si O Si O O O O O O O Si Si O O Si O Si Si O O Si O O O O O Si Hf Hf O Hf Hf O O O Hf O Hf O O O O O O O O O O O Hf Hf O O O O O O O O O O O Hf O O O Hf O Hf Hf O Hf O O Hf O Hf Hf O O Hf O O Hf O O Hf Hf O Hf O O O Hf O Hf O O Hf O Al Al O O Ge Ge O O O Al O Al O Al O O O Al O O", "tags": "010010000000111110100001100110100011110101010110101010110010011000011110111212122212222222211122112221121221121212111212122211122111212111121221111111111111111111111", "positions_angstrom": [[1.001, 0.464, 6.0], [0.584, 9.307, 9.904], [0.733, 9.462, 5.373], [10.414, 1.648, 5.659], [2.725, 8.61, 11.259], [9.079, 9.995, 8.337], [3.467, 5.588, 7.212], [7.79, 6.24, 5.012], [2.524, 7.428, 5.387], [0.857, 7.606, 7.325], [3.625, 1.691, 6.464], [9.263, 5.832, 5.595], [10.159, 3.809, 10.47], [4.062, 9.517, 11.271], [4.821, 2.419, 13.832], [6.484, 3.221, 11.896], [6.737, 6.59, 11.686], [1.061, 4.887, 7.562], [1.9, -0.228, 17.505], [0.24, 6.236, 7.955], [2.949, 3.075, 6.95], [9.174, 3.035, 7.692], [0.988, 7.881, 5.723], [8.027, 6.687, 12.638], [2.636, 4.048, 10.969], [4.939, 6.402, 5.064], [7.831, 2.153, 5.634], [0.25, 2.414, 10.984], [10.385, 6.272, 9.523], [4.55, 7.909, 7.144], [5.239, 1.795, 10.022], [6.599, 3.22, 7.692], [0.977, 0.293, 7.606], [2.572, 4.368, 7.825], [6.634, 1.945, 10.898], [0.038, -0.013, 8.903], [9.406, 5.212, 10.299], [7.4, 8.854, 10.141], [10.41, 6.859, 5.002], [5.294, 8.586, 11.725], [3.802, 6.824, 6.179], [7.818, 2.289, 9.856], [9.294, 2.764, 6.068], [8.092, 4.833, 9.4], [5.089, 1.95, 5.796], [6.273, 7.792, 10.72], [2.895, 4.216, 9.382], [7.906, 3.385, 8.669], [1.846, 2.647, 11.157], [3.947, 0.714, 7.697], [4.608, 7.59, 15.524], [9.305, 6.053, 7.219], [-0.002, 1.287, 9.85], [6.349, 5.993, 7.174], [0.443, 7.682, 12.148], [5.207, 3.651, 12.77], [7.565, 9.588, 8.668], [6.233, 4.165, 5.237], [0.752, 9.996, 12.54], [6.339, 5.727, 5.567], [6.504, 0.295, 8.442], [4.982, 0.601, 8.938], [1.181, 8.931, 11.346], [2.498, 0.951, 5.552], [7.126, 8.416, 7.649], [6.422, 2.822, 6.105], [9.533, 4.225, 5.342], [9.106, 5.876, 11.728], [5.572, 7.131, 9.436], [4.017, 3.978, 11.759], [4.348, 9.858, 9.725], [5.906, 7.376, 7.879], [1.997, 1.316, 19.048], [9.337, 3.894, 17.999], [8.072, 6.199, 14.143], [9.039, 6.525, 22.434], [9.6, 6.016, 15.47], [2.036, 7.78, 20.85], [3.862, 9.008, 19.234], [2.039, -0.195, 21.045], [3.788, 9.192, 21.334], [5.538, 7.78, 20.852], [4.622, 4.029, 15.54], [0.292, 5.376, 22.858], [3.788, 2.569, 22.805], [9.039, 5.053, 21.048], [0.288, 7.815, 22.807], [5.537, 2.529, 20.849], [7.284, 2.568, 22.804], [7.288, 7.818, 22.81], [3.79, 0.128, 22.858], [9.134, 2.102, 17.459], [3.588, 3.695, 19.145], [9.17, 9.763, 17.523], [3.789, 3.94, 21.334], [0.288, 9.19, 21.336], [0.258, 4.735, 16.749], [3.83, -0.06, 15.058], [0.289, 2.567, 22.803], [7.288, 0.128, 22.863], [2.039, 2.53, 20.849], [7.436, 9.458, 19.296], [0.45, 4.042, 19.209], [3.789, 5.378, 22.861], [4.27, 2.341, 16.533], [9.038, 7.78, 20.852], [5.54, -0.196, 21.044], [2.41, 1.101, 15.933], [2.582, 6.944, 13.8], [5.537, 5.054, 21.045], [2.637, 6.162, 18.612], [7.288, 9.19, 21.338], [10.666, 0.846, 19.44], [2.04, 6.525, 22.432], [5.24, 2.741, 18.49], [1.817, 2.419, 17.413], [8.774, 0.74, 18.809], [9.038, -0.196, 21.049], [9.714, 7.259, 17.1], [5.539, 1.275, 22.432], [8.212, 4.988, 16.676], [9.038, 1.276, 22.434], [5.538, 6.525, 22.434], [7.287, 5.379, 22.858], [6.71, 1.324, 18.635], [5.538, 10.089, 18.692], [7.263, 6.845, 18.513], [0.289, 0.128, 22.859], [2.04, 1.277, 22.432], [8.304, 8.372, 12.714], [0.352, 8.527, 19.108], [2.249, 8.017, 18.674], [7.287, 3.941, 21.334], [4.088, 1.063, 18.871], [0.29, 3.941, 21.333], [3.914, 0.271, 12.224], [7.377, 4.033, 19.042], [1.678, 1.934, 14.255], [8.796, 8.001, 18.697], [2.041, 5.055, 21.042], [1.993, 4.508, 17.856], [3.784, 7.819, 22.804], [9.038, 2.529, 20.85], [0.298, 9.024, 16.52], [0.277, 5.363, 13.986], [7.53, 10.08, 13.027], [4.708, 0.662, 13.687], [5.83, 9.66, 16.9], [9.134, -0.031, 13.722], [0.296, 0.961, 13.65], [1.316, 6.215, 12.926], [5.397, 4.802, 13.87], [6.986, 0.652, 11.777], [6.104, 10.046, 14.078], [5.142, 9.198, 15.41], [1.951, 7.78, 16.599], [6.935, 5.324, 17.857], [5.57, 4.471, 17.205], [9.943, 8.852, 13.342], [10.107, 2.023, 12.411], [10.227, 7.999, 14.816], [0.664, 0.026, 15.233], [3.048, 6.901, 15.47], [3.04, 5.12, 16.011], [1.811, 5.334, 11.512]]}, "run_times": ["melt and quench of 2 cells with the learned potential PET-MAD, 64 runs (165 atoms): 2,256 to 6,742 s each on 4 vCPUs (AMD EPYC, Intel Xeon).", "r²SCAN relaxation, 128 runs (165 atoms): 96 to 715 s each on 16 vCPUs (AMD EPYC, Intel Xeon).", "HSE06 single point, 4 runs (165 atoms): 383 to 537 s each on 16 vCPUs (AMD EPYC)."]}